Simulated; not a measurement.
{"formula": "Nb3V2Ge3", "space_group": "P6_3/mcm", "property": "orbital make-up of the electronic states", "method": {"name": "r²SCAN, with Löwdin's projections of the states", "program": "our DFT code", "known_error": "In our tests on 61 crystals, our DFT code and VASP agreed within 0.05 eV on a centre and 1 point on a share nine times in ten, but another choice of orbitals often changes a share by 10 to 60% of itself, and typically moves a centre by 0.1 eV, or by 0.3 for an early metal's d and 0.7 for a metal's p."}, "notes": ["Our DFT code projects the states on free atoms' orbitals, made orthogonal by Löwdin's method, and our own script averages over energy, so counts and shares are approximate.", "A shell's centre is the mean energy of the middle 80% of its filled states, over all its element's atoms, and its marks are the means around their 10% and 90% points. Its count includes its share of the bonds, so a formally empty shell has one too.", "Energies are from the Fermi level, and states are counted down to −17 eV. A shell may have gaps between its marks, so its centre is a mean and needn't be a level. Weight in a distant band can pull a mark far out, and the centre too.", "Densities of states are of both spins, and are converged to about 5%, except beside narrow peaks and in dips. Those at the Fermi level are averaged over about 0.1 eV, so beside a steep edge they take in its tail.", "The rest of the states lies in shells that aren't named, such as most elements' outer s, or in no orbital, as between the atoms. Most metals' empty p shells aren't projected on, so their neighbours' counts and shares take in part of that weight."], "caution": "The crystal's structure or ground state is in some doubt; see the notes after the results.", "values": {"filled_shells": {"Nb 4d": {"electrons_per_atom": 4.3, "centre_eV": -2.28, "lower_mark_eV": -5.9, "upper_mark_eV": -0.3}, "V 3d": {"electrons_per_atom": 4.0, "centre_eV": -1.89, "lower_mark_eV": -4.6, "upper_mark_eV": -0.4}, "Ge 4s": {"electrons_per_atom": 1.3, "centre_eV": -9.65, "lower_mark_eV": -11.1, "upper_mark_eV": -6.0}, "Ge 4p": {"electrons_per_atom": 3.0, "centre_eV": -3.75, "lower_mark_eV": -6.3, "upper_mark_eV": -1.9}}, "states_at_the_fermi_level_per_eV_per_atom": 0.59, "mean_states_per_eV_per_atom_in_ranges_from_the_fermi_level": {"−1.5 to 0 eV": 0.64, "−0.3 to 0 eV": 0.93, "0 to 0.3 eV": 0.51, "0 to 1.5 eV": 0.82}, "shares_at_the_fermi_level_percent": {"Nb 4d": 60, "V 3d": 30, "Ge 4p": 5, "Ge 4s": 1, "the rest": 4}, "states_at_the_fermi_level_per_eV_per_atom_of_its_element": {"Nb 4d": 0.95, "V 3d": 0.71, "Ge 4s": 0.01, "Ge 4p": 0.071}}, "structure": {"cell": {"a": 7.501, "c": 5.068}, "sites": [["Nb", "6g", 0.2415, 0, 0.25], ["V", "4d", "1/3", "2/3", 0], ["Ge", "6g", 0.5982, 0, 0.25]], "relaxed_in": "r²SCAN", "starting_structure": "a calculated one from the Alexandria database"}, "ground_state": {"method": "r²SCAN", "program": "our DFT code", "energy_above_hull_meV_per_atom": 25, "magnetic_order": "ferromagnetic", "kind_of_order_is_decided_in_this_method": false}, "notes_on_the_results": {"notes": ["Within 1.5 eV of the Fermi level the density of states, per eV and atom and averaged over about 0.1 eV, is highest (1.10) at +1.40 eV. Within 1.5 eV of the Fermi level it is lowest (0.44) at −0.85 eV.", "The remaining notes are on the crystal's structure and ground state.", "The magnetic order is undecided, since the lowest states are too close to rank with confidence. DFT often gives a metal weak moments that the real one lacks, so this one's may not be real."]}, "run_times": {"this_property": ["Our DFT code, r²SCAN single point with density of states (16 atoms, 252 k-points, 1,300-point k-mesh for the density of states, spin-polarised): 36 s on 16 vCPUs (AMD EPYC)."]}}